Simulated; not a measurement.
{"formula": "Mn(SeO4)2", "space_group": "C2/m", "property": "effective masses", "method": {"name": "r²SCAN+rVV10 without spin–orbit coupling or phonons, as the bare bands' conductivity masses, averaged over each edge's carriers at 300 K", "program": "The DFT code and BoltzTraP2 26.3.1"}, "notes": ["A carrier's mass is the harmonic mean over directions.", "The distance to the next band is the least at one k-point, among the states within 0.1 eV of the edge.", "The moments are held in their order, which a real crystal may have lost at 300 K. Another order, even of nearly the same energy, can halve or double a heavy mass.", "The remaining notes are on the crystal's structure and ground state.", "Without a U, the gap in r²SCAN+rVV10 of a compound with moments on an open d shell can be several times too narrow.", "r²SCAN+rVV10 can choose the wrong magnetic order, or give one to a crystal that really has none."], "caution": "Some of these results are doubtful; see the notes after them.", "structure": {"cell": {"a": 9.315, "b": 6.88, "c": 4.669, "beta": 99.77}, "sites": [["Mn", "2a", 0, 0, 0], ["Se", "4i", 0.2017, 0, 0.6599], ["O", "4i", 0.1675, 0, 0.2967], ["O", "4i", 0.373, 0, 0.7568], ["O", "8j", 0.1035, 0.1778, 0.7924]], "relaxed_in": "r²SCAN+rVV10", "starting_structure": "a calculated one from the Alexandria database"}, "values": {"electron_mass_mₑ": 3.4, "electron_masses_by_direction_mₑ": {"at 12° from the normal to the ab plane": 1.5, "at 12° from a": 4.7, "along b": 47}, "electron_density_of_states_mass_mₑ": 4.9, "effective_density_of_conduction_states_at_300_K_per_cm3": 2.7e+20, "distance_to_the_next_conduction_band_of_its_spin_eV": 0.3, "hole_mass_mₑ": 6.6, "hole_masses_by_direction_mₑ": {"along c": 3.0, "along b": 13, "normal to the bc plane": 28}, "hole_density_of_states_mass_mₑ": 9.4, "effective_density_of_valence_states_at_300_K_per_cm3": 7.2e+20, "distance_to_the_next_valence_band_of_its_spin_eV": 0.02}, "ground_state": {"method": "r²SCAN+rVV10", "program": "dft", "energy_above_hull_meV_per_atom": 172, "magnetic_order": "antiferromagnetic"}, "notes_on_the_results": {"notes": ["The magnetic cell is twice as large as the crystal's primitive cell. That folds the bands, so the next band can be the same one, brought from another wavevector.", "The remaining notes are on the crystal's structure and ground state.", "The crystal's relaxation moved far from the starting structure."], "on_the_method": {"known_error": "We have no test on magnets or on bands as narrow as its electrons' and holes', whose masses depend strongly on the functional, and whose real carriers often hop as small polarons."}}, "run_times": {"this_property": ["r²SCAN+rVV10 single point with band energies, 6 runs (22 atoms, 144 k-points, spin-polarised): from 12 s (bands at 1 k-point) to 65 s (bands at 320 k-points) on 16 vCPUs (AMD EPYC), summing to 4.4 min.", "BoltzTraP2, band interpolation and Boltzmann transport (22 atoms, 22 bands, 576 irreducible k-points): 15 s on 4 vCPUs (AMD EPYC).", "Together these used 72 vCPU-minutes."]}}